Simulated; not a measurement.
{"material": "La₃S₄ on β-Ga₂O₃(100)", "family": "contacts to zinc oxide and gallium oxide", "design": {"semiconductor": "beta-Ga2O3", "face": "(100)", "contact": "La3S4"}, "name": "La₃S₄ on β-Ga₂O₃(100)", "semiconductor": "beta-Ga2O3", "semiconductor_face": "(100)", "contact": "La3S4", "contact_structure": "relaxed from COD 1539565", "contact_space_group": "I-43d", "spin": "none, so any magnetic order is left out", "terminating_element": null, "segregated_element": null, "method": "Periodic cells of alternating semiconductor and contact, each with two interfaces and its own orientation of the contact, which takes the strain. The learned potential PET-MAD chose each cell's endings and arrangement. The DFT code then relaxed all but the semiconductor's middle in r²SCAN (PAW, 480 eV). A barrier joins r²SCAN's Fermi level to the bulk's HSE06 band edges through the electrostatic potential in that middle. It and the interface energy are means of the cell's two interfaces. The interface energy is against the bulk semiconductor and the strained contact, whose strain energy is the learned potential's, at the chemical potentials given, which are in the middle of any range that is left free, and against the pure element for any added atoms. That with no reservoir has each cell at the potentials that favour it least, of those that the two crystals allow. A relaxation has settled once its forces are under 0.12 eV/Å and the next step promises under 0.03 eV, or once they are under 0.35 eV/Å and two steps have gained under 0.03 eV.", "check_against_measurements": {"summary": "This method failed its comparison with measurements on such contacts. Against published electron barriers of 28 contacts on ZnO and β-Ga₂O₃, it was 0.57 eV off (root mean square), and 0.28 eV too low on average. The difference between two contacts was 0.75 eV off, which is worse than the 0.25 eV of predicting none, as it makes barriers vary with the metal far more than measured ones do. Compounds and interface energies are unchecked. That comparison came before the search was made to favour stoichiometric faces, and a rerun of most of its cases was still worse than predicting none. The calculated gaps of ZnO and β-Ga₂O₃ are only 2.50 and 4.19 eV, against a measured 3.35 (as quoted in Allen's thesis, University of Canterbury, 2008) and 4.88 (as quoted by Mock et al., Physical Review B 96, 245205, 2017), so hole barriers are probably too low. So these values are this method's, and aren't known to be a real contact's.", "properties": {}}, "notes": ["every interface is clean and at 0 K; the search lets the outer 3 to 4 Å of each crystal mix, which for a reactive metal can take up most or all of the contact, as that may be only 11 Å thick", "the search is short and can miss the lowest arrangement, and the barriers have no image lowering or band bending", "the k-mesh is shifted to leave out the zone's centre, so states at a band's very edge aren't sampled; a negative barrier means that the Fermi level lies in the band, and its size is rough", "in choosing the cells, any more or less O than a stoichiometric face has was priced at whichever end of the semiconductor's range of chemical potentials favours it least"], "caution": "Some of these results are doubtful; see the notes after them.", "electron_barrier_eV": 0.0, "hole_barrier_eV": 4.18, "hse06_band_gap_eV": 4.19, "interface_energy_J_per_m2": -0.66, "interface_energy_with_no_reservoir_J_per_m2": 0.87, "values_are": "means over the cells", "cells_without_a_result": 0, "barrier_standard_error_eV": 0.27, "barrier_standard_error_is": "from the 0.27 eV by which such a contact's cells usually scatter", "chemical_potentials_against_the_elements_eV": {"Ga": -2.61, "O": -1.74, "La": -2.89, "S": -2.16}, "cells": [{"contact_face": "(100)", "contact_strains_percent": [-1.9, -6.2], "area_angstrom2": 70.6, "formula": "Ga62La21O97S25", "electron_barrier_eV": 0.0, "hole_barrier_eV": 4.18, "interface_energy_J_per_m2": -0.66, "k_mesh": [4, 4, 1], "largest_force_eV_per_angstrom": 0.378, "relaxation_settled": false, "thickest_mixed_layer_angstrom": 1.5, "contact_atoms": 46, "contact_atoms_over_3.6_angstrom_from_the_semiconductors": 32, "structure_from_the_learned_potential": {"lattice_angstrom": [[6.077, 5.808, 0.0], [-6.077, 5.808, 0.0], [0.667, 5.009, 40.444]], "species": ["S", "La", "S", "S", "S", "S", "La", "La", "La", "O", "O", "O", "O", "O", "O", "O", "O", "Ga", "Ga", "Ga", "Ga", "Ga", "Ga", "Ga", "O", "O", "O", "O", "O", "O", "O", "O", "Ga", "Ga", "Ga", "Ga", "Ga", "Ga", "Ga", "Ga", "O", "O", "O", "O", "O", "O", "O", "O", "O", "O", "O", "O", "O", "O", "O", "O", "Ga", "Ga", "Ga", "Ga", "Ga", "Ga", "Ga", "Ga", "O", "O", "O", "O", "O", "O", "O", "O", "Ga", "Ga", "Ga", "Ga", "Ga", "Ga", "Ga", "Ga", "O", "O", "O", "O", "O", "O", "O", "O", "O", "O", "O", "O", "O", "O", "O", "O", "Ga", "Ga", "Ga", "Ga", "Ga", "Ga", "Ga", "Ga", "O", "O", "O", "O", "O", "O", "O", "O", "Ga", "Ga", "Ga", "Ga", "Ga", "Ga", "Ga", "Ga", "O", "O", "O", "O", "O", "O", "O", "O", "O", "O", "O", "O", "O", "O", "O", "O", "Ga", "Ga", "Ga", "Ga", "Ga", "Ga", "Ga", "Ga", "O", "O", "O", "O", "O", "O", "O", "O", "Ga", "Ga", "Ga", "Ga", "Ga", "Ga", "O", "O", "O", "O", "O", "O", "O", "Ga", "O", "La", "La", "O", "S", "S", "La", "S", "S", "La", "La", "S", "S", "La", "S", "S", "La", "La", "S", "S", "La", "S", "S", "La", "La", "S", "S", "La", "S", "S", "La", "La", "S", "S", "La", "S", "S", "La", "La"], "cartesian_positions_angstrom": [[-0.26, 7.364, -15.033], [-2.686, 6.036, -15.048], [1.033, 10.34, -14.883], [-1.357, 3.535, -14.166], [1.991, 2.686, -14.184], [3.285, 6.187, -13.583], [0.722, 5.275, -13.14], [-0.045, 0.894, -13.285], [-3.046, 2.905, -11.642], [1.183, 10.181, -11.237], [1.143, 7.222, -11.281], [-1.114, 4.41, -11.202], [-1.139, 1.519, -11.172], [1.581, 4.25, -11.025], [-1.601, 7.46, -11.12], [1.523, 1.653, -11.102], [-1.59, 10.004, -11.054], [-0.133, 8.737, -10.794], [3.04, 2.906, -10.763], [0.1, 2.97, -10.628], [-1.487, 5.889, -10.087], [1.5, 5.873, -9.983], [4.591, 5.78, -10.066], [-4.589, 5.833, -10.075], [3.063, 5.931, -9.086], [-3.036, 5.801, -9.13], [-3.035, 2.898, -9.096], [-0.017, 5.88, -8.994], [0.002, 0.066, -9.018], [-0.005, 8.696, -8.932], [3.026, 2.884, -8.882], [0.012, 2.914, -8.816], [1.578, 8.734, -7.94], [-1.608, 2.927, -7.894], [-1.508, 8.734, -7.829], [1.539, 2.935, -7.758], [-3.04, 5.74, -7.054], [3.048, 5.796, -7.04], [-0.012, 5.755, -7.034], [0.004, 11.553, -7.045], [-4.548, 4.537, -7.083], [-1.539, 4.543, -7.054], [4.549, 4.565, -7.057], [1.539, 4.59, -7.039], [1.535, 7.17, -6.945], [4.542, 7.159, -6.928], [-1.528, 7.139, -6.919], [-4.543, 7.125, -6.906], [-3.037, 5.956, -5.084], [-0.002, 0.147, -5.092], [0.003, 5.96, -5.088], [3.039, 5.963, -5.077], [-3.038, 8.578, -4.931], [0.0, 2.77, -4.931], [0.0, 8.578, -4.931], [3.038, 8.578, -4.931], [-1.519, 7.369, -4.864], [1.519, 1.561, -4.864], [1.519, 7.369, -4.864], [-1.519, 1.561, -4.864], [-3.038, 4.38, -4.054], [0.0, 10.188, -4.054], [0.0, 4.38, -4.054], [3.038, 4.38, -4.054], [-1.519, 4.423, -3.02], [-4.557, 4.423, -3.02], [1.519, 4.423, -3.02], [4.557, 4.423, -3.02], [-1.519, 7.234, -2.931], [-4.557, 7.234, -2.931], [1.519, 7.234, -2.931], [4.557, 7.234, -2.931], [0.0, 7.276, -1.897], [-3.038, 7.276, -1.897], [3.038, 7.276, -1.897], [0.0, 1.469, -1.897], [-1.519, 4.288, -1.087], [1.519, 10.096, -1.087], [1.519, 4.288, -1.087], [-1.519, 10.096, -1.087], [0.0, 3.079, -1.02], [-3.038, 3.079, -1.02], [3.038, 3.079, -1.02], [0.0, 8.886, -1.02], [0.0, 5.69, -0.913], [-3.038, 5.69, -0.913], [3.038, 5.69, -0.913], [0.0, 11.498, -0.913], [-1.519, 4.504, 0.913], [-4.557, 4.504, 0.913], [1.519, 4.504, 0.913], [4.557, 4.504, 0.913], [-1.519, 7.116, 1.02], [-4.557, 7.116, 1.02], [1.519, 7.116, 1.02], [4.557, 7.116, 1.02], [0.0, 5.907, 1.087], [-3.038, 5.907, 1.087], [3.038, 5.907, 1.087], [0.0, 0.099, 1.087], [-1.519, 2.918, 1.897], [1.519, 8.726, 1.897], [1.519, 2.918, 1.897], [-1.519, 8.726, 1.897], [0.0, 2.961, 2.931], [-3.038, 2.961, 2.931], [3.038, 2.961, 2.931], [0.0, 8.769, 2.931], [0.0, 5.772, 3.02], [-3.038, 5.772, 3.02], [3.038, 5.772, 3.02], [0.0, 11.58, 3.02], [1.519, 5.814, 4.054], [-1.519, 5.814, 4.054], [4.557, 5.814, 4.054], [-4.557, 5.814, 4.054], [0.0, 2.826, 4.864], [3.038, 8.634, 4.864], [-3.038, 8.634, 4.864], [0.0, 8.634, 4.864], [1.519, 1.616, 4.931], [-1.519, 1.616, 4.931], [-1.519, 7.424, 4.931], [1.519, 7.424, 4.931], [1.52, 4.229, 5.064], [-1.517, 4.232, 5.07], [-1.522, 10.046, 5.073], [1.521, 10.048, 5.08], [-0.002, 8.886, 6.875], [-3.023, 3.048, 6.894], [3.034, 3.042, 6.925], [-0.013, 3.017, 6.938], [-0.03, 5.615, 6.983], [-3.045, 5.652, 7.04], [3.062, 5.638, 7.02], [0.019, 11.493, 7.069], [1.513, 4.429, 7.005], [-1.542, 4.413, 7.056], [-4.555, 4.465, 7.056], [4.586, 4.471, 7.035], [-0.018, 7.263, 7.72], [3.135, 7.27, 7.832], [-3.101, 7.265, 7.889], [0.004, 1.471, 7.997], [1.52, 7.284, 8.76], [-1.495, 7.308, 8.836], [1.476, 4.338, 8.931], [-1.585, 4.298, 9.083], [1.538, 10.084, 9.028], [4.539, 7.285, 9.032], [-4.546, 7.297, 9.072], [-1.451, 10.179, 9.044], [3.024, 4.278, 9.878], [-0.018, 4.435, 9.982], [-3.09, 4.374, 10.152], [0.056, 10.147, 10.094], [1.48, 7.222, 10.575], [-1.509, 7.276, 10.701], [-2.957, 8.598, 10.994], [0.016, 6.031, 11.005], [-2.874, 5.977, 11.099], [2.643, 8.637, 11.235], [2.713, 5.719, 11.068], [-0.035, 8.524, 11.106], [-5.741, 5.786, 11.204], [-4.381, 7.205, 11.108], [0.214, 3.141, 11.276], [4.615, 7.22, 11.512], [1.713, 4.272, 12.888], [1.607, 1.881, 13.055], [4.341, 3.655, 13.914], [3.234, 6.863, 14.033], [0.782, 8.397, 13.52], [-0.52, 5.898, 14.554], [-3.716, 4.352, 14.921], [-3.242, 7.133, 14.806], [-1.336, 2.997, 15.506], [1.486, 3.74, 16.087], [0.305, 0.772, 16.351], [3.969, 5.092, 16.365], [-0.547, 8.746, 17.211], [2.587, 7.427, 17.28], [0.16, 6.02, 17.496], [1.762, 10.217, 17.736], [-1.387, 3.718, 18.426], [-2.627, 6.653, 18.479], [1.034, 2.271, 18.761], [5.611, 5.8, 19.53], [2.513, 4.559, 19.387], [3.274, 7.303, 20.026], [-1.237, 8.84, 20.014], [0.422, 6.576, 20.703], [1.624, 9.553, 20.718], [-2.014, 5.183, 21.102], [-0.537, 2.883, 21.77], [-3.503, 7.506, 21.702], [6.352, 5.959, 22.32], [1.789, 4.411, 22.281], [-1.407, 9.486, 23.013], [3.448, 6.694, 23.006], [1.042, 8.108, 23.468], [-0.344, 5.751, 23.917], [-3.526, 4.615, 23.752], [-2.775, 7.208, 24.649], [-1.248, 3.2, 24.771]]}, "structure_relaxed_in_r2scan": {"lattice_angstrom": [[6.077, 5.808, 0.0], [-6.077, 5.808, 0.0], [0.904, 5.013, 40.496]], "species": ["S", "La", "S", "S", "S", "S", "La", "La", "La", "O", "O", "O", "O", "O", "O", "O", "O", "Ga", "Ga", "Ga", "Ga", "Ga", "Ga", "Ga", "O", "O", "O", "O", "O", "O", "O", "O", "Ga", "Ga", "Ga", "Ga", "Ga", "Ga", "Ga", "Ga", "O", "O", "O", "O", "O", "O", "O", "O", "O", "O", "O", "O", "O", "O", "O", "O", "Ga", "Ga", "Ga", "Ga", "Ga", "Ga", "Ga", "Ga", "O", "O", "O", "O", "O", "O", "O", "O", "Ga", "Ga", "Ga", "Ga", "Ga", "Ga", "Ga", "Ga", "O", "O", "O", "O", "O", "O", "O", "O", "O", "O", "O", "O", "O", "O", "O", "O", "Ga", "Ga", "Ga", "Ga", "Ga", "Ga", "Ga", "Ga", "O", "O", "O", "O", "O", "O", "O", "O", "Ga", "Ga", "Ga", "Ga", "Ga", "Ga", "Ga", "Ga", "O", "O", "O", "O", "O", "O", "O", "O", "O", "O", "O", "O", "O", "O", "O", "O", "Ga", "Ga", "Ga", "Ga", "Ga", "Ga", "Ga", "Ga", "O", "O", "O", "O", "O", "O", "O", "O", "Ga", "Ga", "Ga", "Ga", "Ga", "Ga", "O", "O", "O", "O", "O", "O", "O", "Ga", "O", "La", "La", "O", "S", "S", "La", "S", "S", "La", "La", "S", "S", "La", "S", "S", "La", "La", "S", "S", "La", "S", "S", "La", "La", "S", "S", "La", "S", "S", "La", "La", "S", "S", "La", "S", "S", "La", "La"], "cartesian_positions_angstrom": [[-0.484, 7.355, -15.088], [-2.938, 6.07, -15.174], [0.75, 10.465, -15.131], [-1.646, 3.555, -14.335], [1.787, 2.712, -14.39], [3.094, 6.166, -13.726], [0.49, 5.104, -13.047], [-0.223, 0.976, -13.222], [-3.0, 2.94, -11.625], [1.199, 10.15, -11.144], [1.152, 7.265, -11.186], [-1.359, 4.646, -11.254], [-1.339, 1.329, -11.112], [1.68, 4.328, -10.975], [-1.574, 7.519, -10.997], [1.649, 1.566, -11.042], [-1.562, 9.982, -10.96], [-0.095, 8.736, -10.715], [3.058, 2.923, -10.706], [0.163, 2.923, -10.943], [-1.53, 5.952, -10.015], [1.506, 5.902, -9.952], [4.553, 5.722, -9.97], [-4.578, 5.809, -10.023], [3.035, 5.903, -8.955], [-3.054, 5.825, -8.991], [-3.051, 2.908, -9.021], [-0.021, 5.884, -8.946], [0.004, 0.026, -8.95], [0.004, 8.71, -8.827], [3.04, 2.906, -8.812], [0.01, 2.92, -8.991], [1.59, 8.739, -7.87], [-1.546, 2.918, -7.964], [-1.511, 8.739, -7.77], [1.472, 2.929, -7.84], [-3.036, 5.717, -7.039], [3.036, 5.765, -7.017], [-0.012, 5.728, -7.025], [0.007, 11.558, -7.024], [-4.55, 4.526, -6.96], [-1.521, 4.505, -7.009], [4.554, 4.554, -6.944], [1.512, 4.541, -6.974], [1.53, 7.155, -6.872], [4.561, 7.17, -6.895], [-1.527, 7.128, -6.858], [-4.569, 7.147, -6.873], [-3.036, 5.964, -5.045], [-0.0, 0.162, -5.036], [0.001, 5.965, -5.042], [3.041, 5.97, -5.036], [-3.038, 8.578, -4.931], [0.0, 2.77, -4.931], [0.0, 8.578, -4.931], [3.038, 8.578, -4.931], [-1.519, 7.369, -4.864], [1.519, 1.561, -4.864], [1.519, 7.369, -4.864], [-1.519, 1.561, -4.864], [-3.038, 4.38, -4.054], [0.0, 10.188, -4.054], [0.0, 4.38, -4.054], [3.038, 4.38, -4.054], [-1.519, 4.423, -3.02], [-4.557, 4.423, -3.02], [1.519, 4.423, -3.02], [4.557, 4.423, -3.02], [-1.519, 7.234, -2.931], [-4.557, 7.234, -2.931], [1.519, 7.234, -2.931], [4.557, 7.234, -2.931], [0.0, 7.276, -1.897], [-3.038, 7.276, -1.897], [3.038, 7.276, -1.897], [0.0, 1.469, -1.897], [-1.519, 4.288, -1.087], [1.519, 10.096, -1.087], [1.519, 4.288, -1.087], [-1.519, 10.096, -1.087], [0.0, 3.079, -1.02], [-3.038, 3.079, -1.02], [3.038, 3.079, -1.02], [0.0, 8.886, -1.02], [0.0, 5.69, -0.913], [-3.038, 5.69, -0.913], [3.038, 5.69, -0.913], [0.0, 11.498, -0.913], [-1.519, 4.504, 0.913], [-4.557, 4.504, 0.913], [1.519, 4.504, 0.913], [4.557, 4.504, 0.913], [-1.519, 7.116, 1.02], [-4.557, 7.116, 1.02], [1.519, 7.116, 1.02], [4.557, 7.116, 1.02], [0.0, 5.907, 1.087], [-3.038, 5.907, 1.087], [3.038, 5.907, 1.087], [0.0, 0.099, 1.087], [-1.519, 2.918, 1.897], [1.519, 8.726, 1.897], [1.519, 2.918, 1.897], [-1.519, 8.726, 1.897], [0.0, 2.961, 2.931], [-3.038, 2.961, 2.931], [3.038, 2.961, 2.931], [0.0, 8.769, 2.931], [0.0, 5.772, 3.02], [-3.038, 5.772, 3.02], [3.038, 5.772, 3.02], [0.0, 11.58, 3.02], [1.519, 5.814, 4.054], [-1.519, 5.814, 4.054], [4.557, 5.814, 4.054], [-4.557, 5.814, 4.054], [0.0, 2.826, 4.864], [3.038, 8.634, 4.864], [-3.038, 8.634, 4.864], [0.0, 8.634, 4.864], [1.519, 1.616, 4.931], [-1.519, 1.616, 4.931], [-1.519, 7.424, 4.931], [1.519, 7.424, 4.931], [1.522, 4.222, 5.032], [-1.519, 4.224, 5.036], [-1.52, 10.038, 5.043], [1.522, 10.04, 5.047], [-0.0, 8.879, 6.85], [-3.029, 3.047, 6.866], [3.039, 3.042, 6.889], [-0.012, 3.02, 6.897], [-0.023, 5.625, 6.928], [-3.045, 5.66, 6.99], [3.062, 5.647, 6.975], [0.017, 11.493, 7.014], [1.519, 4.435, 6.994], [-1.539, 4.42, 7.042], [-4.556, 4.467, 7.052], [4.586, 4.47, 7.037], [-0.013, 7.256, 7.723], [3.122, 7.267, 7.836], [-3.097, 7.262, 7.882], [0.001, 1.462, 7.976], [1.513, 7.28, 8.76], [-1.494, 7.306, 8.816], [1.491, 4.338, 8.895], [-1.579, 4.315, 9.016], [1.529, 10.102, 8.994], [4.543, 7.285, 8.992], [-4.55, 7.292, 9.023], [-1.45, 10.176, 9.02], [3.027, 4.279, 9.883], [-0.016, 4.426, 9.94], [-3.08, 4.376, 10.11], [0.058, 10.136, 10.094], [1.472, 7.232, 10.6], [-1.506, 7.271, 10.7], [-2.958, 8.575, 10.938], [0.002, 6.016, 10.947], [-2.884, 5.977, 11.043], [2.697, 8.633, 11.134], [2.698, 5.716, 11.045], [-0.025, 8.522, 11.108], [-5.759, 5.809, 11.154], [-4.386, 7.217, 11.114], [0.204, 3.116, 11.205], [4.597, 7.214, 11.536], [1.604, 4.311, 12.909], [1.576, 1.885, 13.018], [4.24, 3.685, 13.844], [3.144, 6.859, 14.011], [0.67, 8.391, 13.688], [-0.594, 5.881, 14.459], [-3.741, 4.388, 14.898], [-3.316, 7.161, 14.823], [-1.408, 2.99, 15.524], [1.404, 3.746, 16.011], [0.233, 0.76, 16.319], [3.89, 5.083, 16.365], [-0.581, 8.712, 17.035], [2.534, 7.441, 17.209], [0.103, 6.007, 17.476], [1.695, 10.214, 17.716], [-1.472, 3.713, 18.346], [-2.712, 6.682, 18.34], [0.951, 2.269, 18.812], [5.578, 5.755, 19.454], [2.496, 4.544, 19.229], [3.202, 7.245, 20.0], [-1.271, 8.833, 19.981], [0.354, 6.521, 20.463], [1.575, 9.522, 20.628], [-2.056, 5.163, 21.031], [-0.567, 2.836, 21.537], [-3.521, 7.518, 21.562], [6.306, 5.997, 22.362], [1.729, 4.374, 22.334], [-1.392, 9.468, 22.88], [3.383, 6.664, 22.836], [1.05, 8.118, 23.558], [-0.486, 5.802, 23.598], [-3.511, 4.62, 23.604], [-2.86, 7.208, 24.63], [-1.178, 3.318, 24.857]]}}], "notes_on_the_results": {"notes": ["the relaxation of cell 1 stopped before it had settled, so those values aren't a fully relaxed interface's", "at electron barriers under 0.31 eV the Fermi level is inside r²SCAN's own conduction band, whose electrons may hold the barrier up", "a negative interface energy may mean that the two crystals gain by reacting, or may come from where a free chemical potential was put in its range. The barrier is that of the arrangements found, and another search could give a different one", "the search could add or remove atoms at the chemical potentials given, as if from a reservoir, and the interface energy includes what that gained; had the two crystals been their only source, with pure elements left over, the same cells would give 0.87 J/m², or less if those elements reacted in turn", "the valence edge is the highest level on the k-mesh, without spin–orbit coupling, so the gap and the hole barrier may be a little over this method's converged values"]}, "run_times": ["structure search with the learned potential PET-MAD (205 atoms): 1,310 s on 16 vCPUs (AMD EPYC).", "r²SCAN relaxation (205 atoms): 927 s on 16 vCPUs (AMD EPYC).", "r²SCAN single point (205 atoms): 2,833 s on 16 vCPUs (Intel Xeon)."]}